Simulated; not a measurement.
{"formula": "Rb2(H6TeO6)(SO4)", "space_group": "P2_1/c", "property": "band gap", "method": {"name": "HSE06, without phonons or spin–orbit coupling, but for the values that name the coupling", "program": "dft", "known_error": "In our tests on crystals other than halides to which it gave 4 to 6 eV, HSE06 missed 14 measured band gaps by 0.4 eV on average, nearly always too narrow, and 28 edges of absorption by as much, either way."}, "notes": ["The change that spin–orbit coupling makes to the gap is from HSE06 made self-consistent with it.", "Coordinates of k are in the reciprocal axes of the conventional cell."], "caution": "The crystal's structure or ground state is in some doubt; see the notes after the results.", "values": {"band_gap_eV": 5.49, "gap_type": "indirect, but nearly direct", "valence_top_at": "zone-boundary point k = (0.5, 0.5, 0)", "conduction_bottom_at": "Γ", "least_direct_gap_eV": 5.5, "least_direct_gap_at": "Γ", "band_gap_with_spin_orbit_eV": 5.49, "least_direct_gap_with_spin_orbit_eV": 5.51}, "structure": {"cell": {"a": 13.617, "b": 6.647, "c": 11.465, "beta": 107.22}, "sites": [["Rb", "4e", 0.1402, 0.0032, 0.4033], ["Rb", "4e", 0.3588, 0.0198, 0.1587], ["H", "4e", 0.0799, 0.0053, 0.8302], ["H", "4e", 0.1067, 0.7448, 0.1371], ["H", "4e", 0.1369, 0.206, 0.1349], ["H", "4e", 0.3602, 0.2412, 0.4143], ["H", "4e", 0.3951, 0.5633, 0.1369], ["H", "4e", 0.4229, 0.6778, 0.4051], ["Te", "2a", 0, 0, 0], ["Te", "2d", 0.5, 0, 0.5], ["S", "4e", 0.252, 0.5108, 0.2671], ["O", "4e", 0.0334, 0.5872, 0.3559], ["O", "4e", 0.0415, 0.7382, 0.0693], ["O", "4e", 0.1358, 0.1112, 0.0682], ["O", "4e", 0.1634, 0.1242, 0.763], ["O", "4e", 0.2176, 0.7225, 0.2489], ["O", "4e", 0.2962, 0.0529, 0.6697], ["O", "4e", 0.33, 0.0078, 0.8893], ["O", "4e", 0.3624, 0.0926, 0.4182], ["O", "4e", 0.4502, 0.6416, 0.1173], ["O", "4e", 0.4779, 0.7327, 0.8956]], "relaxed_in": "r²SCAN", "starting_structure": "a calculated one from the Materials Project"}, "ground_state": {"method": "r²SCAN", "program": "dft", "energy_above_hull_meV_per_atom": 0, "band_gap_eV": 4.27, "band_gap_with_spin_orbit_eV": 4.28, "magnetic_order": "none"}, "notes_on_the_results": {"notes": ["The remaining notes are on the crystal's structure and ground state.", "Learned potentials relaxed some other structures of this formula and put them higher, and DFT didn't calculate them, so one may still be lower."]}, "run_times": {"this_property": ["HSE06 single point with band energies, 2 runs (80 atoms, 9 k-points): 32 s (bands at 1 k-point) and 51 s (bands at 7 k-points) on 32 vCPUs (AMD EPYC).", "HSE06+SOC single point with band energies (80 atoms, 9 k-points, bands at 1 k-point): 3.6 min on 32 vCPUs (AMD EPYC).", "Together these used 2.7 vCPU-hours."]}}